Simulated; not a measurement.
{"formula": "Ca4AsPO", "space_group": "I4mm", "property": "point defect", "of": {"defect": "C on P's site"}, "method": {"name": "r²SCAN supercell at one k-point, searched from several starting structures in PBEsol, corrected for its size, and set against HSE06's band edges", "program": "VASP 6.6.1, with our DFT code for the band edges and the permittivity, and pydefect 0.10.1 for the correction", "known_error": "Twenty-four acceptors' levels were 0.26 eV from measured ones on average, and mostly too deep; formation energies were 0.5 eV off for Schottky and Frenkel pairs, nearly all in halides, and a like calculation of neutral oxygen vacancies was 0.8 eV off."}, "notes": ["Charges from +3 to −1 were calculated, in a supercell of 49 atoms whose images lie 10.1 Å apart. There, at one mean-value k-point, away from Γ, VASP relaxed 18 defect structures with PBEsol, and then, with r²SCAN, the best at each charge that the defect held. A relaxation stops, often at its first step in the second functional, once it is predicted to gain under 4 meV more in the first or 8 meV in the second, and that gain is counted. One that runs out of steps may have up to 50 meV left. The size correction (after Kumagai and Oba) uses a static permittivity of 21 to 24 by axis.", "O₂ is taken as no richer than at 1000 K and 1 bar, and all else is at 0 K.", "Each charge's spin was chosen at a k-point that splits degenerate levels, and in PBEsol unless another came close there, so a higher one may be the true one. Only the nearest neighbours are listed, so longer bonds may be left out.", "The remaining notes are on the crystal's structure and ground state.", "The gap in r²SCAN is typically 20 to 30% too narrow, by our tests."], "caution": "Some of these results are doubtful; see the notes after them.", "structure": {"cell": {"a": 4.508, "c": 15.245}, "sites": [["Ca", "2a", 0, 0, 0], ["Ca", "2a", 0, 0, 0.3455], ["Ca", "4b", 0, 0.5, 0.1679], ["As", "2a", 0, 0, 0.8071], ["P", "2a", 0, 0, 0.5342], ["O", "2a", 0, 0, 0.164]], "relaxed_in": "r²SCAN", "starting_structure": "a calculated one from the Alexandria database"}, "values": {"host_band_gap_eV": 2.03, "stable_charges": [1, 0, -1], "transition_levels": [{"charges": "+1/0", "above_valence_band_eV": 0.36, "below_conduction_band_eV": 1.67}, {"charges": "0/-1", "above_valence_band_eV": 0.98, "below_conduction_band_eV": 1.05}], "formation_energy_with_fermi_level_at_valence_band_top_eV": {"+2": 2.87, "+1": 2.01, "0": 2.37, "-1": 3.35}, "formation_energy_with_fermi_level_in_mid_gap_eV": 2.34, "growth_for_these_energies": {"favours_the_defect": "most", "chemical_potentials_from_elements_at_0_K_eV": {"C": -0.47, "P": -3.45}, "in_equilibrium_with": ["elemental Ca", "solid Ca₄P₂O from the Materials Project", "solid Ca₂C₃ from our own calculations", "solid CaO from the Materials Project"]}, "unpaired_electrons": {"+1": 2, "0": 1, "-1": 0}, "capture_of_a_carrier": {"charge_before": 0, "captures": "electron", "zero_phonon_line_eV": 1.05, "relaxation_energy_eV": 0.42, "mean_phonon_energy_meV": 32, "huang_rhys_factor": 13.1, "classical_barrier_to_nonradiative_capture_eV": 0.24, "emission_peak_if_radiative_eV": 0.63, "emission_width_at_300_K_eV": 0.37}}, "ground_state": {"method": "r²SCAN", "program": "our DFT code", "energy_above_hull_meV_per_atom": 1, "magnetic_order": "none"}, "notes_on_the_results": {"notes": ["Aligned by the mean electrostatic potential, HSE06's valence-band top lies 0.26 eV below r²SCAN's, and its conduction-band bottom 0.14 eV above r²SCAN's, whose gap is 1.63 eV with the supercell's settings. Unless it is said below, a deep level stays put while those edges move, so its depth changes by that edge's shift.", "At a charge of −1, it has 6 Ca at 2.48 to 3.36 Å, where P had 9 Ca at 2.88 to 3.23 Å (of which 3 Ca are now 3.45 to 3.52 Å away), and lies 0.3 Å off the site. At a charge of 0, with one unpaired electron and 72% of the atoms' spin on one C, it has 5 Ca at 2.47 to 2.75 Å, where P had 9 Ca at 2.88 to 3.23 Å (of which 4 Ca are now 3.46 to 3.55 Å away). At a charge of +1, with two unpaired electrons and 73% of the atoms' spin on one C, it has 5 Ca at 2.64 to 2.82 Å, where P had 9 Ca at 2.88 to 3.23 Å (of which 4 Ca are now 3.48 to 3.60 Å away).", "At a charge of 0 the defect can capture an electron from the conduction-band bottom, which frees 1.05 eV. The atoms then move, by 1.8 amu^½ Å in mass-weighted distance, and give 0.42 eV to phonons, so the emission peaks at 0.63 eV. Of that relaxation, 0.20 eV is the correction for the cell's size, mostly for the ions' polarisation beyond it. The motion and its forces are only those within the cell. By the forces that set off that motion, the phonons' mean energy is 32 meV, and so the Huang–Rhys factor is 13. That makes the band 0.27 eV wide at half its height in the cold, and 0.37 eV at 300 K. The two states' parabolas cross 0.24 eV up, which is the classical barrier to capture without light. Any error in HSE06's gap passes into these energies. Stiff modes rule the phonons' mean energy, so the Huang–Rhys factor is a lower bound. In our tests in GaN, this method's emission peaks were 0.15 to 0.9 eV too low.", "These numbers aren't settled, and are only for information. With the Fermi level at the valence-band top, the formation energy came out at 3.25 eV at a charge of +3."]}, "run_times": {"this_property": ["Our DFT code, r²SCAN single point (7 atoms, 75 k-points): 5 s on 4 vCPUs (Intel Xeon).", "Our DFT code, HSE06 single point with band energies (7 atoms, 75 k-points, bands at 1 k-point): 16 s on 16 vCPUs (AMD EPYC).", "Our DFT code, r²SCAN single point with band energies (7 atoms, 147 k-points, bands at 4 k-points): 6 s on 4 vCPUs (Intel Xeon).", "Our DFT code, r²SCAN DFPT Γ-point phonons, permittivity and Born charges with their ground state (7 atoms, 100 k-points, 600-point k-mesh for the density and further k-points of its own for the field's response): 45 s on 16 vCPUs (Intel Xeon).", "pydefect, finite-size charge corrections, 25 runs: 2 to 4 s each on 4 vCPUs, summing to 64 s.", "Its runs, timed or not, include those on the perfect crystal, and any on an element, but not those behind its hull of competing phases."]}}